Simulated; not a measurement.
{"formula": "VCuSb", "space_group": "I4/mmm", "property": "magnetic ground state among collinear orders", "method": {"name": "r²SCAN", "program": "dft", "known_error": "On metals of V to Ni other than oxides and halides in our tests, it told rightly whether a magnet has a net moment or is an antiferromagnet in 82 of 96, made strong magnets' net moments 14% too large on average, and gave moments to 13 of 22 that have no magnetic order. Its competing phases and elements may have used any of our builds. Put on one zero, their energies agreed within 0.13 meV per atom in nine of ten, but about one magnetic run in fifty ended in another state."}, "notes": ["The moments are spins alone, and a site's is that within a sphere whose radius is about 0.4 of its atom's shortest bond.", "The values with spin–orbit coupling rest on a further run, with no atom moved and the spins started along c. All the others leave it out.", "Plain r²SCAN's moments in the antiferromagnetic metals that we tested were about right where the measured ones are large, but 1 to 2 μB too high where those are about 2 μB or less. Plain r²SCAN also gives moments, small or large, to many metals that have no magnetic order."], "caution": "Some of these results are doubtful; see the notes after them.", "structure": {"cell": {"a": 3.923, "c": 13.074}, "sites": [["V", "4c", 0, 0.5, 0], ["Cu", "4e", 0, 0, 0.1401], ["Sb", "4e", 0, 0, 0.3456]], "relaxed_in": "r²SCAN", "starting_structure": "a calculated one from the Alexandria database"}, "values": {"magnetic_order": "antiferromagnetic", "kind_of_order_is_decided_in_this_method": true, "net_moment_μB_per_formula_unit": 0.0, "site_moments_μB": {"V": [1.47, -1.47]}, "with_spin_orbit": {"sizes_of_spin_moments_μB": {"V": 1.5}}, "without_it_on_the_same_k_points": {"sizes_of_spin_moments_μB": {"V": 1.5}}, "list_of_orders": [{"order": "the ground state's order (spins opposed in all of the V–V pairs at 2.77 Å and all at 6.54 Å)", "energy_meV_per_magnetic_atom": -84}, {"order": "spins opposed in all of the V–V pairs at 2.77 Å and none at 6.54 Å", "energy_meV_per_magnetic_atom": -76}, {"order": "spins opposed in half of the V–V pairs at 2.77 Å and none at 6.54 Å (0.7 μB on V)", "energy_meV_per_magnetic_atom": -27}, {"order": "no moments", "energy_meV_per_magnetic_atom": 0}]}, "ground_state": {"method": "r²SCAN", "program": "dft", "energy_above_hull_meV_per_atom": 55}, "notes_on_the_results": {"notes": ["By their coarse meshes of k-points, the list's energies can be several meV off.", "Spins are opposed in all of the V–V pairs at 2.77 Å and in none at 3.92 Å. The spins form alternating (101) layers, 1.9 Å apart. Only some starts reach its moments, and DFT often gives such a metal moments that the real one lacks, so this one's may not be real.", "No state is clearly lower than this one, of those found from 17 collinear starts. The list's distances and energies, per V, are from rougher runs with fewer k-points, on one structure close to the final one. With the two compared states relaxed and with the full k-points, this state lies 64 meV per V below the state without moments."]}}